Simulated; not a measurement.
{"formula": "La2NiPt4As3", "space_group": "P-4m2", "property": "relaxed structure and formation energy", "method": {"name": "r²SCAN", "program": "our DFT code", "known_error": "On magnetic metals in our tests, it missed measured formation enthalpies by 0.08 eV per atom and volumes by 2% on average. Its competing phases and elements may have used any of our builds. Put on one zero, their energies agreed within 0.13 meV per atom in nine of ten, but about one magnetic run in fifty ended in another state."}, "notes": ["A learned potential took the relaxation's first steps, and DFT finished it. No distortion of lower symmetry was looked for, except any that an order of spins or orbitals brings, so the crystal may be unstable against one.", "The values with spin–orbit coupling rest on a further run, with no atom moved and the spins started along c. All the others leave it out. In our tests on six compounds, our DFT code and VASP differed by 0.01 eV per atom on average in the coupling's effect on the formation energy.", "The hull is built from a list of measured and predicted phases of these elements, in the same method. Most of those were relaxed by a learned potential and then loosely by DFT, which in a few left the potential's cell as it was.", "In our tests the cohesive energies of 22 transition metals missed by 0.4 eV per atom on average, and a compound carries its elements' errors in proportion.", "The states at the Fermi level are averaged over about 0.1 eV.", "A label such as Pt1 counts that element's sites, in the structure's order.", "The formation energy is relative to double hcp La, ferromagnetic fcc Ni, fcc Pt and black As (not its usual form).", "Our list of phases has no other structure of this formula, so none was compared.", "r²SCAN can give a metal moments that are too large, or that the real one lacks, and can choose the wrong order."], "values": {"formation_energy_eV_per_atom": -0.928, "energy_above_hull_meV_per_atom": 105, "cohesive_energy_eV_per_atom": 5.31, "band_gap_eV": 0.0, "states_at_fermi_level_per_eV_per_atom": 0.63, "unenhanced_sommerfeld_coefficient_mJ_per_K2_per_mol_of_atoms": 1.49, "density_g_per_cm3": 11.64, "volume_Å3_per_atom": 19.14, "magnetic_order": "antiferromagnetic", "kind_of_order_is_decided_in_this_method": true, "net_moment_μB_per_formula_unit": 0.0, "formation_energy_with_spin_orbit_eV_per_atom": -0.91, "band_gap_with_spin_orbit_eV": 0.0, "states_at_fermi_level_with_spin_orbit_per_eV_per_atom": 0.61, "dimensions_of_bonding": 3, "is_polar": false, "nearest_neighbours_Å": {"Pt–As": 2.47, "Ni–Pt": 2.48, "La–Ni": 3.29}, "neighbours": {"La": "2 Ni at 3.29 Å, 6 As (2 at 3.29 and 4 at 3.32 Å) and 9 Pt (4 at 3.32, 4 at 3.37 and 1 at 3.60 Å) [LaAs₆ trigonal prism; 1 more As at 3.81 Å]", "Ni": "4 Pt at 2.48 Å and 4 La at 3.29 Å", "Pt1 and Pt2": "4 As at 2.57 Å, 4 Pt at 3.11 Å and 4 La at 3.32 Å [PtAs₄ tetrahedron, angles 105 to 118°]", "Pt3": "3 As (1 at 2.47 and 2 at 2.48 Å), 2 Ni at 2.48 Å and 5 La (4 at 3.37 and 1 at 3.60 Å)", "As1": "4 Pt at 2.48 Å and 4 La at 3.29 Å [distorted AsPt₄La₄ triangular dodecahedron]", "As2": "5 Pt (1 at 2.47 and 4 at 2.57 Å) and 4 La at 3.32 Å"}, "lowest_mixture_of_other_formulas": [{"formula": "LaPtAs", "space_group": "P6_3/mmc", "share_of_atoms": 0.365, "formation_energy_eV_per_atom": -1.473, "structure_is_by_analogy": true}, {"formula": "La2Pt8As", "space_group": "Amm2", "share_of_atoms": 0.322, "formation_energy_eV_per_atom": -0.944, "structure_is_by_analogy": true}, {"formula": "LaNi5As3", "space_group": "Cmcm", "share_of_atoms": 0.18, "formation_energy_eV_per_atom": -0.63, "structure_is_by_analogy": true}, {"formula": "PtAs2", "space_group": "Pa-3", "share_of_atoms": 0.134, "formation_energy_eV_per_atom": -0.592, "structure_is_from": "the Materials Project"}], "energy_above_that_mixture_meV_per_atom": 105}, "structure": {"cell": {"a": 4.4, "c": 9.885}, "sites": [["La", "2g", 0, 0.5, 0.2478], ["Ni", "1a", 0, 0, 0], ["Pt", "1c", 0.5, 0.5, 0.5], ["Pt", "1d", 0, 0, 0.5], ["Pt", "2g", 0, 0.5, 0.8836], ["As", "1b", 0.5, 0.5, 0], ["As", "2g", 0, 0.5, 0.6337]], "relaxed_in": "r²SCAN", "before_relaxation": {"source": "a calculated one from the Alexandria database", "space_group": "P-4m2", "cell": {"a": 4.41, "c": 10.013}, "sites": [["La", "2g", 0, 0.5, 0.2464], ["Ni", "1a", 0, 0, 0], ["Pt", "1c", 0.5, 0.5, 0.5], ["Pt", "1d", 0, 0, 0.5], ["Pt", "2g", 0, 0.5, 0.8807], ["As", "1b", 0.5, 0.5, 0], ["As", "2g", 0, 0.5, 0.634]]}}, "notes_on_the_results": {"notes": ["Through its 6 As, La shares faces with 2 La, edges with 2 La and 9 Pt, and corners with 8 La (La–As–La 124 to 139°) and 10 Pt. Through their 4 As, Pt1 and Pt2 each share edges with 4 La and 4 Pt, and corners with 8 La and 8 Pt (Pt–As–Pt 118 to 121°). Through its 3 As, Pt3 shares edges with 5 La, and corners with 2 La and 10 Pt (Pt–As–Pt 102 to 125°). That count leaves out Ni.", "The LaNi₅As₃ in the mixture lies 20 meV per atom below a measured form, which is in space group Pnma (COD 7222508)."]}, "run_times": {"relaxation_and_ground_state": ["The learned potential PET-OMat, first guess at the structure, which DFT may not use (10 atoms): 7 s on 4 vCPUs (Intel Xeon).", "Our DFT code, r²SCAN single point, 6 runs (10 atoms): from 14 s (192 k-points, light settings) to 35 s (256 k-points, spin-polarised, light settings) on 4 vCPUs (Intel Xeon), summing to 2.7 min.", "Our DFT code, r²SCAN single point, 8 runs (spin-polarised): from 28 s (20 atoms, 98 k-points, light settings) to 1.8 min (20 atoms, 256 k-points) on 16 vCPUs (Intel Xeon), summing to 7.8 min.", "Our DFT code, r²SCAN relaxation, 2 runs (spin-polarised): 27 s (10 atoms, 196 k-points, 5 steps) and 2.4 min (20 atoms, 108 k-points, 7 steps) on 16 vCPUs (Intel Xeon).", "Our DFT code, r²SCAN single point (20 atoms, 96 k-points, spin-polarised, light settings): 3.4 min on 16 vCPUs (Intel Xeon).", "Our DFT code, r²SCAN single point with band energies (20 atoms, 256 k-points, bands at 77 k-points, spin-polarised): 95 s on 16 vCPUs (Intel Xeon).", "Our DFT code, r²SCAN single point with density of states (20 atoms, 50 k-points, 400-point k-mesh for the density of states, spin-polarised): 74 s on 16 vCPUs (Intel Xeon).", "Our DFT code, r²SCAN+SOC single point with density of states (20 atoms, 50 k-points, 400-point k-mesh for the density of states): 92 s on 16 vCPUs (Intel Xeon).", "Together these used 5.1 vCPU-hours."]}}